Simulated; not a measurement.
{"formula": "C15H10N2S", "space_group": "P-1", "property": "refractive index and optical absorption", "method": {"name": "r²SCAN+rVV10 by independent particles, moved to HSE06's gap, without excitons, local fields, phonons or spin–orbit coupling", "program": "dft", "known_error": "In our tests on three crystals of molecules or rare-gas atoms the refractive index was 6 to 9% too high, partly because their relaxed cells are denser than the measured ones."}, "notes": ["Local fields, which are strong in a molecule or a molecular ion, would lower the index most along its bonds, and can halve the birefringence.", "The onsets rest on HSE06's gap, which is too narrow in such crystals, and leave out excitons, which lower a real edge and so take back much of that error, or reverse it. In our two tests, that gap lay 0.3 and 0.4 eV above the measured edge of absorption.", "Coordinates of k are in the reciprocal axes of the conventional cell.", "The remaining notes are on the crystal's structure and ground state.", "In a crystal of molecules, the gap in r²SCAN+rVV10 was typically 35 to 45% narrower than by G₀W₀ in our tests."], "structure": {"cell": {"a": 3.755, "b": 12.074, "c": 13.315, "alpha": 74, "beta": 83.77, "gamma": 84.54}, "sites": [["C", "2i", -0.0037, 0.3084, 0.2067], ["C", "2i", 0.008, 0.1534, 0.124], ["C", "2i", 0.0722, 0.192, 0.2104], ["C", "2i", 0.1272, 0.7727, 0.9652], ["C", "2i", 0.1353, 0.6172, 0.8826], ["C", "2i", 0.197, 0.6568, 0.9678], ["C", "2i", 0.2121, 0.0999, 0.2931], ["C", "2i", 0.2466, 0.9929, 0.2706], ["C", "2i", 0.2763, 0.6871, 0.3986], ["C", "2i", 0.3152, 0.5775, 0.383], ["C", "2i", 0.3053, 0.118, 0.3859], ["C", "2i", 0.3829, 0.7818, 0.3171], ["C", "2i", 0.4296, 0.3452, 0.7929], ["C", "2i", 0.4602, 0.5607, 0.2873], ["C", "2i", 0.4666, 0.2349, 0.7785], ["H", "2i", 0.0424, 0.3394, 0.273], ["H", "2i", 0.1781, 0.8039, 0.0309], ["H", "2i", 0.1915, 0.5265, 0.8867], ["H", "2i", 0.1599, 0.7012, 0.4726], ["H", "2i", 0.2328, 0.504, 0.4461], ["H", "2i", 0.3021, 0.5969, 0.0364], ["H", "2i", 0.306, 0.3561, 0.8672], ["H", "2i", 0.3666, 0.163, 0.8402], ["H", "2i", 0.3876, 0.891, 0.4113], ["H", "2i", 0.4895, 0.4747, 0.2758], ["N", "2i", 0.3455, 0.8912, 0.3364], ["N", "2i", 0.3846, 0.1377, 0.4608], ["S", "2i", 0.1223, 0.0058, 0.1449]], "relaxed_in": "r²SCAN+rVV10", "starting_structure": "a measured one from the Crystallography Open Database"}, "values": {"refractive_index_at_long_wavelengths": 1.94, "electronic_permittivity": 3.75, "refractive_index_at_589_nm": 2.04, "refractive_index_at_589_nm_by_polarisation": {"at 16° from a": 1.62, "at 12° from c": 2.09, "at 12° from b": 2.34}, "birefringence_at_long_wavelengths": 0.573, "birefringence_at_589_nm": 0.719, "abbe_number": 11, "onset_of_direct_absorption_at_1_per_μm_eV": 3.57, "onset_above_band_gap_eV": 0.18, "onset_of_direct_absorption_at_10_per_μm_eV": 3.67, "direct_absorption_at_589_nm_per_μm": 0, "efficiency_of_an_ideal_solar_cell_0.5_μm_thick_by_direct_absorption_percent": 1.0}, "ground_state": {"method": "r²SCAN+rVV10", "program": "dft", "energy_above_hull_meV_per_atom": 227, "magnetic_order": "none"}, "notes_on_the_results": {"notes": ["Every transition is moved up by 0.65 eV, which makes the least direct gap 3.52 eV, as in HSE06. The band gap in HSE06 is 3.39 eV, and without phonons nothing is absorbed between the two.", "The transition across r²SCAN+rVV10's least direct gap, at the zone-boundary point k = (0.5, 0, 0), is forbidden or nearly so: its Kane energy 2|p|²/m is under 0.01 eV. The first transition at that point whose mean Kane energy is 1 eV or more lies 0.17 eV higher.", "Some polarisation reaches 1 per μm at 3.55 eV, and at 4.24 eV all of them do, a spread of 0.68 eV. The first polarisation lies at 11° from b and the last at 9° from a, 90° apart.", "Up to 11 eV, the mean ε₂, smoothed by 0.1 eV, has 5 peaks, of which the lowest in energy and the most prominent are 8.0 at 3.8 eV, 4.0 at 4.7 eV, 5.3 at 5.9 eV and 3.7 at 6.6 eV.", "The remaining notes are on the crystal's structure and ground state.", "Its volume ends 7% smaller than in the measured structure from which it began. The calculation leaves out thermal and zero-point expansion."]}, "run_times": {"this_property": ["HSE06 single point with band energies (56 atoms, 20 k-points, bands at 4 k-points): 49 s on 32 vCPUs (AMD EPYC).", "r²SCAN+rVV10 single point with independent-particle optics (56 atoms, 32 k-points, 224 bands, k·p interpolation between the k-points): 35 s on 16 vCPUs (AMD EPYC).", "r²SCAN+rVV10 single point with independent-particle optics (56 atoms, 32 k-points, 1 k-point for the optics, 79 empty bands): 65 s on 16 vCPUs (Intel Xeon).", "Together these used 53 vCPU-minutes."]}}